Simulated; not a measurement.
{"formula": "CdIrBr6", "space_group": "C2/m", "property": "altermagnetism and spin splitting", "method": {"name": "r²SCAN+rVV10", "program": "dft", "known_error": "Its classing of a given order agreed with a second analysis for all 137 antiferromagnets in our tests, so it is as sure as the calculated order and structure."}, "notes": ["These values belong to the calculated collinear order, which may well not be the real one, and another order would have others.", "The values leave out spin–orbit coupling.", "The remaining notes are on the crystal's structure and ground state.", "Without a U, the gap in r²SCAN+rVV10 of a compound with moments on an open d shell can be several times too narrow.", "The magnetic orders were compared without spin–orbit coupling, which is strong on Ir, and can change which is lowest.", "r²SCAN+rVV10 can choose the wrong magnetic order, or give one to a crystal that really has none."], "caution": "The crystal's structure or ground state is in some doubt; see the notes after the results.", "structure": {"cell": {"a": 8.021, "b": 10.041, "c": 6.817, "beta": 109.26}, "sites": [["Cd", "2a", 0, 0, 0], ["Ir", "2c", 0, 0, 0.5], ["Br", "4i", 0.2677, 0, 0.4028], ["Br", "8j", 0.1264, 0.1731, 0.7719]], "relaxed_in": "r²SCAN+rVV10", "starting_structure": "a calculated one from the Alexandria database"}, "values": {"is_altermagnet": false, "largest_spin_moment_within_a_sphere_μB": 0.49}, "ground_state": {"method": "r²SCAN+rVV10", "program": "dft", "energy_above_hull_meV_per_atom": 100, "magnetic_order": "antiferromagnetic", "kind_of_order_is_decided_in_this_method": false}, "notes_on_the_results": {"notes": ["In the calculated order, spins are parallel out to 6.43 Å, and opposed in all of the Ir–Ir pairs at 6.82 Å and in none at 8.02 Å. The real crystal's pattern can be another.", "It isn't an altermagnet, since a translation takes one spin's atoms to the other's, which makes the two spins' bands the same at every k-point. None of the orders that were searched is one.", "The remaining notes are on the crystal's structure and ground state.", "Started from a learned potential's guess instead, DFT relaxes the crystal into another form, with space group C2/m and 29.59 Å³ per atom, which is 19 meV per atom lower, and which the energy above the hull doesn't count.", "The magnetic order is undecided, since the lowest states are too close to rank with confidence.", "The gap depends on the order: in r²SCAN+rVV10 and on the same k-points, another state, with a net moment of 1.0 μB per formula unit, has a gap that is 0.07 eV narrower."]}}